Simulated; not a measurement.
{"formula": "Co2F5", "space_group": "P-1", "property": "a calculation that gave no result", "of": {"calculation": "magnetocrystalline anisotropy", "settings": {"functional": "r2SCAN", "self-consistent": false}}, "method": {"name": "magnetocrystalline anisotropy, for the crystal as relaxed in r²SCAN+U (U = 2.3 eV on Co)", "program": "dft"}, "notes": ["The remaining notes are on the crystal's structure and ground state.", "In our tests on five chlorides and bromides, the gap in r²SCAN with a U was up to 1.5 eV too narrow. We have tested no fluoride, whose gap may be several eV too narrow.", "r²SCAN+U can choose the wrong magnetic order, or give one to a crystal that really has none.", "With a U, an order of the d orbitals can distort a crystal far more than it really does."], "structure": {"cell": {"a": 4.774, "b": 5.493, "c": 6.722, "alpha": 102.73, "beta": 109.42, "gamma": 90.4}, "sites": [["Co", "2i", 0.1004, 0.2168, 0.2172], ["Co", "2i", 0.3912, 0.2882, 0.7823], ["F", "2i", 0.0186, 0.4656, 0.7177], ["F", "2i", 0.1618, 0.9583, 0.7073], ["F", "2i", 0.2183, 0.8801, 0.0916], ["F", "2i", 0.3652, 0.3654, 0.0954], ["F", "2i", 0.4027, 0.2457, 0.4873]], "relaxed_in": "r²SCAN+U (U = 2.3 eV on Co)", "starting_structure": "a calculated one from the Alexandria database"}, "ground_state": {"method": "r²SCAN+U", "program": "dft", "energy_above_hull_meV_per_atom": 28, "magnetic_order": "ferrimagnetic"}, "notes_on_the_results": {"notes": ["The anisotropy is not settled, since the spins' response to spin–orbit coupling comes out unstable. An unstable response may be the method's fault, or the calculated collinear order may be no minimum.", "The remaining notes are on the crystal's structure and ground state.", "The crystal's relaxation began in space group C2/c with 14 atoms in the primitive cell, and didn't keep that symmetry."]}, "run_times": {"this_calculation": ["r²SCAN single point with force-theorem magnetic anisotropy, stopped by an error, 3 runs (14 atoms, 96 k-points, spin-polarised): 1.7 to 3.6 min each on 16 vCPUs, summing to 8.7 min."]}}